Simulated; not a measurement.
{"reaction": "[Hg(H₂O)₆]²⁺ + NO₃⁻ ⇌ [Hg(NO₃)(H₂O)₅]⁺ + H₂O", "what": "Binding of NO₃⁻, to give Hg(II) with 1 × nitrate, at a net charge of +1", "ligand": {"name": "nitrate", "as_a_neutral_molecule": "HNO₃", "SMILES_without_its_movable_protons,_and_with_its_donors_numbered": "[O-:1][N+]([O-:2])=[O:3]"}, "about": "An equilibrium in water at 25 °C and infinite dilution, of the sort that decides what wet etches, cleans and polishes dissolve and keep in solution. A complex here has one central atom, and is given in its lowest form found, with whatever number of bound waters that has. Ions and ligands are crossed to fill series, so many of these species would really precipitate, polymerise or react further, or form too slowly to be seen, and none of that is considered.", "series": ["Binding of NO₃⁻, to give M(II) with 1 × nitrate, at a net charge of +1", "Binding of L, with a charge of −1, to give Hg(II) with 1 × L, at a net charge of +1", "Binding of NO₃⁻, to give Hg(II) with n × nitrate, at a net charge of +2 − n"], "method": {"solvent": "There are two models of the water, both inside a continuum. The fuller one gives each solute 12 explicit outer waters, beyond any that are bound to its centre. The other has no outer waters. The continuum has no hydrogen bonds, and hydrates small or highly charged ions too weakly, so without outer waters a reaction that neutralises charge is often too favourable by many powers of ten.", "structures": "The learned potential OrbMol-v2, with a cheap continuum and corrections from DFT, searched the number of bound waters, the donors, the protons' places, the shape and the conformation. The lowest forms were then relaxed in B3LYP-D4 by PySCF, in C-PCM water with SMD's radii, with def2-SVP on H to F, def2-TZVP on heavier atoms (less the main groups' f functions), and diffuse functions on N, chalcogens and halogens. They were ranked by their free energy in ωB97M-V, the main method, less 8 kJ/mol for each bound water, which is our estimate of its gain from outer waters. The lowest was given outer waters, as were any close second and any likely form with one or two more bound waters, which may last only among outer ones. The lowest of those was then taken, by that method and the potential's vibrations, or by DFT's own where those were in doubt. It's used in every method. The model with no outer waters uses the form from which that cluster was begun, which needn't be its own lowest. Except under its clusters, a species is described below as it is with no outer waters.", "outer_waters": "The learned potential searched about 250 arrangements of the outer waters on that form, and B3LYP-D4 relaxed the whole of the likeliest cluster in which the solute keeps its protons and ligands. Its vibrations are from one-sided differences of DFT's forces, less the potential's estimate of their anharmonic error. A solute X has the chemical potential of X(H₂O)₁₂, less that of (H₂O)₁₂ at a twelfth of the liquid's concentration. One minimum so stands for the liquid's many arrangements. Bound waters may come off as it relaxes, which leaves more than 12 outer ones, and those further ones are subtracted at water's own chemical potential. The solute's conformation isn't searched again among the waters, so it may keep an inner hydrogen bond that they would really open. A free ligand, or an ion with only water's ligands, usually has the mean of two or three independent searches. Any CCSD(T) value with outer waters is ωB97M-V's, plus what CCSD(T) changes in the reaction without them, in which each proton is for this counted as H₃O⁺ less H₂O. There is none if a species has another form among the waters.", "free_energies": "All methods share the terms for nuclear motion: a rigid rotor with B3LYP-D4's unscaled harmonic vibrations, from differences of its forces, with Grimme's free-rotor entropy for modes under about 100 cm⁻¹. Small imaginary wavenumbers, which waters' nearly free turns often give, count as real. The terms include the spin's multiplicity and the symmetry number, which for a complex and its clusters is that of its donors on the nearest ideal polyhedron, halved if it's chiral and its ligand isn't. A linear complex has the whole molecule's, if that is larger. Other forms, conformers and orbital degeneracy aren't counted. Solutes are at 1 mol/L, and water is the pure liquid.", "energies": "Final energies are single points by PySCF, in the def2-TZVPD basis with density fitting, in SMD's continuum of water at 25 °C, with SMD18's radii for Br and I and at least 2 Å for each metal. Elements past Kr have def2's scalar-relativistic core potentials, and there is no other relativity, no spin–orbit coupling and no counterpoise correction. The second continuum is C-PCM, with 1.2 times the van der Waals radii (1.32 Å for H, and at least 2.4 Å for metals) and no surface tensions. The values in a vacuum are on the same structures. There most ions with two or more negative charges don't bind their last electrons, which only the basis holds in. CCSD(T) is a composite estimate of its basis limit in a vacuum, with ωB97M-V's solvation energy added: Hartree–Fock in quadruple zeta, MP2's correlation extrapolated from triple and quadruple zeta (both by PySCF), and Psi4's DLPNO-CCSD(T) less its local MP2 in triple zeta, with its normal cut-offs, but for a tight one on pairs and looser ones on triples. The bases are jun-cc-pV(n+d)Z for H, B to F and Al to Cl, cc-pwCVnZ for the d block, and aug-cc-pwCVnZ less its highest diffuse shell for the heavier p block, with core potentials from Cu on. The d block's outer cores and the heavier p block's d shells are correlated, and other cores are frozen. On 14 small reactions of ours, the local approximation was 0.014 eV (0.6% of their mean size) from canonical CCSD(T) on average, and at most 0.04 eV (3%), and bound every complex a little too weakly.", "water": "With outer waters, a water molecule's chemical potential is the step from (H₂O)₁₂ to (H₂O)₁₃, by the means of about 16 searches of each. Without them, it's that of one molecule in the continuum, at 55.34 mol/L.", "properties": "Charges, spins and Wiberg's bond orders are of ωB97M-V's orbitals in SMD, in intrinsic atomic orbitals that are built on the free atoms' Hartree–Fock orbitals. The frontier levels are that calculation's too, where the lowest empty one is often a diffuse state, and the dipole is about the centre of mass.", "tests": "Of 464 species that were searched again with twice the starts, 13 came out over 14 kJ/mol lower with outer waters, which is 2.5 powers of ten in a constant, and 13 as much higher. The largest fall was 25 kJ/mol. Of 925 searches of outer waters on ions that had several, 1 ended over 25 kJ/mol above their middle one, or the lower of two. Such a stray is left out, but wouldn't be noticed in a complex with a ligand, which nearly always has only one. In 189 reactions with no outer waters, ωB97M-V/def2-QZVPPD was 2.9 kJ/mol from the main method on average (4.2% of their free energies' mean size). In 189 reactions with no outer waters, ωB97M-V by Psi4 was 0.9 kJ/mol from the main method on average (1.3% of their free energies' mean size).", "runs": "The runs below include those on rival forms, whose warnings needn't apply to the forms that are used."}, "results": [{"model": "with 12 outer waters", "equation": "[Hg(H₂O)₆]²⁺ + NO₃⁻ ⇌ [Hg(NO₃)(H₂O)₅]⁺ + H₂O", "known_error": "Against 553 binding constants that were measured, or follow from measured constants, ωB97M-V's values with 12 outer waters were 2.5 powers of ten off on average (50% of their mean size), with a mean error of +1.8. The other methods' average misses were: PBE0-D3(BJ) 3.3, r²SCAN-D4 2.9, CCSD(T) 2.5 (on 131). Between like-charged cases that differ only in the ion or the ligand, the 2741 changes were off by 67% of their measured mean size, and 92% of the 1754 of a power of ten or more had the right sign. Within one oxidation state, the 2708 changes were off by 67% of their measured mean size, and 92% of the 1736 of a power of ten or more had the right sign. The check of ωB97M-V, whose marks were 2 powers of ten, 50% and 85%, was missed. For the 270 with a ligand that we class, like this one, as binding by one donor, the mean error was +0.3, with a standard deviation of 1.9. For the 137 with this case's charges, the mean error was +1.3, with a standard deviation of 2.0. For the 16 with this ion, the mean error was +0.4, with a standard deviation of 3.3. For the 27 with this ligand, the mean error was +0.6, with a standard deviation of 1.5.", "scatter": "Independent searches of one solute's outer waters scatter by about 6 kJ/mol, which here is a standard deviation of about 1.4 in the value.", "log₁₀ K of binding": {"ωB97M-V": 2.0, "PBE0-D3(BJ)": 2.5, "r²SCAN-D4": 2.7, "CCSD(T)": 2.9}, "agreement": "The 4 methods agree in sign, and span 0.9, or 45% of ωB97M-V's value. They share the structures and the model of the water, whose errors aren't in that spread."}, {"model": "with no outer waters", "equation": "[Hg(H₂O)₆]²⁺ + NO₃⁻ ⇌ [Hg(NO₃)(H₂O)₅]⁺ + H₂O", "known_error": "Against 553 binding constants that were measured, or follow from measured constants, ωB97M-V's values with no outer waters were 9.3 powers of ten off on average (185% of their mean size), with a mean error of +9.3. The other methods' average misses were: PBE0-D3(BJ) 10.0, r²SCAN-D4 10.1, LC-ωPBE-D3(BJ) 10.4, CCSD(T) 9.1 (on 188). Between like-charged cases that differ only in the ion or the ligand, the 2741 changes were off by 121% of their measured mean size, and 93% of the 1754 of a power of ten or more had the right sign. Within one oxidation state, the 2708 changes were off by 120% of their measured mean size, and 93% of the 1736 of a power of ten or more had the right sign. The check of ωB97M-V, whose marks were 2 powers of ten, 50% and 85%, was missed. For the 270 with a ligand that we class, like this one, as binding by one donor, the mean error was +6.9, with a standard deviation of 5.1. For the 137 with this case's charges, the mean error was +7.7, with a standard deviation of 4.2. For the 16 with this ion, the mean error was +5.6, with a standard deviation of 5.1. For the 27 with this ligand, the mean error was +2.0, with a standard deviation of 1.7.", "log₁₀ K of binding": {"ωB97M-V": 1.2, "PBE0-D3(BJ)": 1.3, "r²SCAN-D4": 2.0, "LC-ωPBE-D3(BJ)": 0.8, "CCSD(T)": 2.2}, "agreement": "The 5 methods agree in sign, and span 1.4, or 117% of ωB97M-V's value. They share the structures and the model of the water, whose errors aren't in that spread.", "in_another_continuum": {"ωB97M-V in C-PCM": 2.7}}], "free_energy's_parts_kJ_per_mol": {"ωB97M-V energy in a vacuum": -759.8, "ωB97M-V SMD solvation": 733.6, "B3LYP-D4 nuclear motion, with spin and symmetry": 19.1, "total with no outer waters": -7.1, "ωB97M-V change to the model with outer waters": -4.1, "total with 12 outer waters": -11.2}, "species": [{"species": "[Hg(H₂O)₆]²⁺", "spin": "singlet", "coordination_number": 6, "shape": "octahedral", "bonds_to_the_centre": [{"donor": "H₂O", "B3LYP-D4_lengths_Å": [2.402, 2.407, 2.409, 2.412, 2.415, 2.415], "ωB97M-V_bond_orders": [0.13, 0.12, 0.12, 0.12, 0.12, 0.12]}], "ωB97M-V_charges_e": {"Hg": 1.53, "H₂O, on average": 0.08}, "most_positive_proton": {"on": "O", "ωB97M-V_charge_e": 0.434, "B3LYP-D4_bond_length_Å": 0.972}, "ωB97M-V_levels_eV": {"highest filled": -11.367, "lowest empty": -0.404}, "ωB97M-V_dipole_D": 6.81, "ωB97M-V_SMD_solvation_energy_kJ_per_mol": -915.9, "CCSD_T1_diagnostic": 0.012, "B3LYP-D4_zero_point_energy_kJ_per_mol": 376.8, "B3LYP-D4_symmetric_stretch_of_the_bonds_to_the_centre_cm⁻¹": 297, "symmetry_number": 24, "searched": {"relaxations by the learned potential": 264, "constitutions ranked by DFT": 12, "forms that DFT began to relax": 9}, "other_forms": [{"form": "[Hg(H₂O)₇]²⁺", "spin": "singlet", "shape": "capped octahedral", "donors": {"H₂O": 7}, "free_energy_above_it_with_no_outer_waters_kJ_per_mol": {"ωB97M-V": 3.3, "PBE0-D3(BJ)": 9.0, "r²SCAN-D4": 0.2, "LC-ωPBE-D3(BJ)": 9.9}}, {"form": "[Hg(H₂O)₅]²⁺", "spin": "singlet", "shape": "trigonal bipyramidal", "donors": {"H₂O": 5}, "free_energy_above_it_with_no_outer_waters_kJ_per_mol": {"ωB97M-V": 6.7, "PBE0-D3(BJ)": 5.3, "r²SCAN-D4": 10.8, "LC-ωPBE-D3(BJ)": 2.3}}], "forms_compared_with_outer_waters": {"about": "Each is from its own search, and as DFT left it. Their free energies are by ωB97M-V and the learned potential's vibrations, and are unsure by about 10 kJ/mol. ", "forms": [{"form": "[Hg(H₂O)₆]²⁺", "spin": "singlet", "shape": "octahedral", "donors": {"H₂O": 6}, "free_energy_kJ_per_mol": 0}, {"form": "[Hg(H₂O)₇]²⁺", "spin": "singlet", "shape": "capped octahedral", "donors": {"H₂O": 7}, "free_energy_kJ_per_mol": 2}]}, "its_clusters_with_outer_waters": [{"hydrogen_bonds_given_to_the_outer_waters": 11, "hydrogen_bonds_taken_from_them": 4, "ωB97M-V_charge_on_them_e": 0.54, "B3LYP-D4_bonds_to_the_centre_Å": {"H₂O": [2.386, 2.406, 2.412, 2.422, 2.432, 2.455]}, "ωB97M-V_chemical_potential_less_that_with_no_outer_waters_kJ_per_mol": -19.4}, {"hydrogen_bonds_given_to_the_outer_waters": 11, "hydrogen_bonds_taken_from_them": 3, "ωB97M-V_charge_on_them_e": 0.63, "B3LYP-D4_bonds_to_the_centre_Å": {"H₂O": [2.362, 2.407, 2.408, 2.448, 2.449, 2.476]}, "ωB97M-V_chemical_potential_less_that_with_no_outer_waters_kJ_per_mol": -22.4}]}, {"species": "NO₃⁻", "spin": "singlet", "ωB97M-V_most_negative_donor's_charge_e": -0.6, "ωB97M-V_levels_eV": {"highest filled": -9.76, "lowest empty": 1.329}, "ωB97M-V_dipole_D": 0.0, "ωB97M-V_SMD_solvation_energy_kJ_per_mol": -255.6, "CCSD_T1_diagnostic": 0.0188, "B3LYP-D4_zero_point_energy_kJ_per_mol": 36.6, "symmetry_number": 6, "searched": {"relaxations by the learned potential": 132, "constitutions ranked by DFT": 1, "forms that DFT began to relax": 1}, "its_clusters_with_outer_waters": [{"hydrogen_bonds_given_to_the_outer_waters": 0, "hydrogen_bonds_taken_from_them": 5, "ωB97M-V_charge_on_them_e": -0.22, "ωB97M-V_chemical_potential_less_that_with_no_outer_waters_kJ_per_mol": 8.0}, {"hydrogen_bonds_given_to_the_outer_waters": 0, "hydrogen_bonds_taken_from_them": 5, "ωB97M-V_charge_on_them_e": -0.22, "ωB97M-V_chemical_potential_less_that_with_no_outer_waters_kJ_per_mol": 6.3}, {"hydrogen_bonds_given_to_the_outer_waters": 0, "hydrogen_bonds_taken_from_them": 6, "ωB97M-V_charge_on_them_e": -0.24, "ωB97M-V_chemical_potential_less_that_with_no_outer_waters_kJ_per_mol": 8.5}]}, {"species": "[Hg(NO₃)(H₂O)₅]⁺", "spin": "singlet", "coordination_number": 6, "shape": "octahedral", "opposite_each_other": ["H₂O and H₂O", "H₂O and H₂O", "H₂O and O of NO₃"], "bonds_to_the_centre": [{"donor": "O of NO₃", "B3LYP-D4_lengths_Å": [2.511], "ωB97M-V_bond_orders": [0.08]}, {"donor": "H₂O", "B3LYP-D4_lengths_Å": [2.352, 2.381, 2.401, 2.41, 2.424], "ωB97M-V_bond_orders": [0.16, 0.13, 0.12, 0.12, 0.12]}], "ωB97M-V_charges_e": {"Hg": 1.52, "NO₃": -0.87, "H₂O, on average": 0.07}, "most_positive_proton": {"on": "O", "ωB97M-V_charge_e": 0.435, "B3LYP-D4_bond_length_Å": 0.972}, "ωB97M-V_levels_eV": {"highest filled": -10.302, "lowest empty": -0.33}, "ωB97M-V_dipole_D": 15.71, "ωB97M-V_SMD_solvation_energy_kJ_per_mol": -407.1, "CCSD_T1_diagnostic": 0.015, "B3LYP-D4_zero_point_energy_kJ_per_mol": 358.2, "symmetry_number": 4, "searched": {"relaxations by the learned potential": 176, "constitutions ranked by DFT": 18, "forms that DFT began to relax": 9}, "other_forms": [{"form": "[Hg(NO₃)(H₂O)₄]⁺", "spin": "singlet", "shape": "octahedral", "donors": {"O of NO₃": 2, "H₂O": 4}, "free_energy_above_it_with_no_outer_waters_kJ_per_mol": {"ωB97M-V": -8.9, "PBE0-D3(BJ)": -7.8, "r²SCAN-D4": -5.4, "LC-ωPBE-D3(BJ)": -12.5}}, {"form": "[Hg(NO₃)(H₂O)₃]⁺", "spin": "singlet", "shape": "trigonal bipyramidal", "donors": {"O of NO₃": 2, "H₂O": 3}, "free_energy_above_it_with_no_outer_waters_kJ_per_mol": {"ωB97M-V": -0.3, "PBE0-D3(BJ)": -2.1, "r²SCAN-D4": 5.5, "LC-ωPBE-D3(BJ)": -9.0}}], "B3LYP-D4_harmonic_wavenumbers_cm⁻¹": "15 25 29 33 43 51 53 62 64 70 77 78 141 144 156 159 165 200 223 246 272 297 403 455 456 474 485 523 542 544 556 576 726 744 824 858 1105 1320 1427 1571 1573 1574 1576 1590 3374 3738 3740 3740 3741 3783 3814 3816 3817 3817", "B3LYP-D4_atoms_Å": "Hg 0.000 0.000 0.000; O -0.787 1.455 -1.889; N -1.960 1.440 -2.361; O -2.396 2.443 -2.941; O -2.670 0.413 -2.245; O -1.913 0.904 1.184; O -1.340 -1.630 -1.040; O 1.937 -0.428 -1.368; O 1.195 1.882 0.836; O 0.919 -1.326 1.778; H 0.660 2.687 0.729; H -1.900 -2.072 -0.380; H 2.254 -1.333 -1.204; H -2.695 0.776 0.621; H 1.048 -0.767 2.564; H 1.674 -0.422 -2.303; H 0.279 -2.003 2.055; H 1.983 2.030 0.286; H -1.938 -1.015 -1.535; H -2.091 0.379 1.982", "forms_compared_with_outer_waters": {"about": "Each is from its own search, and as DFT left it. Their free energies are by ωB97M-V and the learned potential's vibrations, and are unsure by about 10 kJ/mol. ", "forms": [{"form": "[Hg(NO₃)(H₂O)₅]⁺", "spin": "singlet", "shape": "octahedral", "donors": {"O of NO₃": 1, "H₂O": 5}, "free_energy_kJ_per_mol": 0}, {"form": "[Hg(NO₃)(H₂O)₄]⁺", "spin": "singlet", "shape": "trigonal bipyramidal", "donors": {"O of NO₃": 1, "H₂O": 4}, "free_energy_kJ_per_mol": 10}]}, "its_clusters_with_outer_waters": [{"hydrogen_bonds_given_to_the_outer_waters": 10, "hydrogen_bonds_taken_from_them": 6, "ωB97M-V_charge_on_them_e": 0.41, "B3LYP-D4_bonds_to_the_centre_Å": {"O of NO₃": [2.594], "H₂O": [2.264, 2.276, 2.472, 2.473, 2.526]}, "ωB97M-V_chemical_potential_less_that_with_no_outer_waters_kJ_per_mol": -26.4}], "the_first_cluster's_B3LYP-D4_atoms_Å": "Hg 0.000 0.000 0.000; O 1.033 0.890 -3.369; N -0.155 1.247 -3.211; O -0.639 2.167 -3.881; O -0.872 0.648 -2.355; O -1.845 1.406 0.854; O -1.294 -1.848 -0.189; O 1.988 -1.304 -0.682; O 1.302 1.852 0.236; O 0.392 -0.845 2.348; H 0.900 2.618 -0.277; H -2.178 -1.584 0.180; H 2.031 -2.026 -0.004; H -2.063 2.203 0.309; H 0.820 -0.056 2.751; H 1.769 -1.709 -1.555; H -0.487 -0.926 2.793; H 2.190 1.640 -0.169; H -1.420 -2.109 -1.146; H -1.682 1.707 1.781; O -3.562 1.486 -2.413; H -4.126 0.844 -1.921; H -2.673 1.077 -2.461; O -1.356 1.899 3.482; H -1.655 2.698 3.940; H -0.369 1.940 3.458; O 0.191 3.824 -1.125; H -0.791 3.741 -1.066; H 0.397 4.698 -0.762; O 3.561 0.920 -0.826; H 3.162 0.018 -0.784; H 4.319 0.898 -0.223; O 1.316 1.676 2.992; H 1.422 1.899 2.038; H 2.095 2.026 3.449; O 1.837 -2.985 1.431; H 2.650 -3.123 1.940; H 1.344 -2.277 1.910; O -1.437 -2.553 -2.758; H -1.572 -3.507 -2.870; H -0.499 -2.391 -3.022; O 1.191 -1.886 -3.219; H 1.750 -2.274 -3.909; H 1.194 -0.915 -3.380; O -5.179 -0.340 -1.053; H -6.012 0.065 -0.769; H -4.700 -0.551 -0.220; O -3.437 -0.757 1.040; H -2.968 0.111 0.941; H -3.267 -0.983 1.976; O -2.100 -0.767 3.546; H -2.198 -1.157 4.428; H -1.970 0.199 3.694; O -2.511 3.404 -0.855; H -3.012 2.787 -1.458; H -3.133 4.096 -0.585"}], "run_times": ["a search by a learned potential (OrbMol-v2, with a cheap continuum), with single points by B3LYP-D4 in C-PCM water in PySCF, 3 runs (3 to 19 atoms): 18 to 191 s each on 8 vCPUs (AMD EPYC).", "relaxation of the likeliest forms by B3LYP-D4 in C-PCM water, in PySCF, 6 runs (14 to 22 atoms): 108 to 792 s each on 8 vCPUs (AMD EPYC, Intel Xeon).", "a search by a learned potential (OrbMol-v2, with a cheap continuum), with single points and forces by B3LYP-D4 in C-PCM water in PySCF, 2 runs (20 to 22 atoms): 355 to 437 s each on 8 vCPUs (AMD EPYC, Intel Xeon).", "relaxation of the likeliest forms by B3LYP-D4 in C-PCM water, in PySCF, 2 runs (3 to 4 atoms): 17 to 21 s each on 4 vCPUs (AMD EPYC).", "vibrations by B3LYP-D4 in C-PCM water, in PySCF, 2 runs (3 to 4 atoms): 5 to 14 s each on 4 vCPUs (AMD EPYC, Intel Xeon).", "def2-TZVPD single points in PySCF, in four functionals in SMD water, and in ωB97M-V also in C-PCM and a vacuum, 13 runs (3 to 22 atoms): 11 to 548 s each on 4 vCPUs (AMD EPYC, Intel Xeon).", "vibrations by B3LYP-D4 in C-PCM water, in PySCF, 8 runs (14 to 22 atoms): 173 to 734 s each on 16 vCPUs (AMD EPYC, Intel Xeon).", "a search of outer waters by a learned potential (OrbMol-v2, with a cheap continuum), 9 runs (40 to 58 atoms): 606 to 1,351 s each on 32 vCPUs (AMD EPYC, Intel Xeon).", "relaxation with outer waters by B3LYP-D4 in C-PCM water, in PySCF, 9 runs (40 to 58 atoms): 320 to 1,611 s each on 16 vCPUs (AMD EPYC, Intel Xeon).", "def2-TZVPD single points in PySCF, in three functionals in SMD water, 3 runs (56 to 58 atoms): 706 to 980 s each on 32 vCPUs (AMD EPYC, Intel Xeon).", "def2-TZVPD single points in PySCF, in three functionals in SMD water, 3 runs (53 to 55 atoms): 1,007 to 1,412 s each on 16 vCPUs (AMD EPYC, Intel Xeon).", "vibrations with outer waters by B3LYP-D4 in C-PCM water, in PySCF, 10 runs (40 to 56 atoms): 1,091 to 2,951 s each on 32 vCPUs (AMD EPYC, Intel Xeon).", "def2-TZVPD single points in PySCF, in three functionals in SMD water, 3 runs (40 atoms): 1,095 to 1,129 s each on 8 vCPUs (Intel Xeon)."]}